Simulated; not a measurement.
{"fragment": "IrF4", "formula": "IrF4", "face": "Ir(111)", "about": "Part of a network of reactions for the thermal atomic layer deposition of Ir on itself. The slab was cut from the crystal at rev-vdW-DF2's lattice (a = 3.859 Å), and is 11.1 Å thick, with its lowest 67% of atoms held. In rev-vdW-DF2's tests of this slab with Cl, CO and an adatom, a finer k-mesh than the energies' moved an energy of adsorption by up to 0.02 eV (1.0%), a wider cell (where the site was the same) by 0.05 eV (2.3%), and more held layers by 0.06 eV (2.9%), where the percentages are of those energies' mean size.", "method": "Plane-wave PAW DFT. rev-vdW-DF2 made the structures and vibrations, from starts that learned potentials proposed, and r²SCAN+rVV10, optB88-vdW and RPBE are single points on those structures. optB88-vdW is close kin to rev-vdW-DF2, so their agreement shows little, and RPBE has no dispersion, so it binds large fragments too weakly. A star marks what is adsorbed. Each fragment is alone in its cell on a clean face, where a film that grows is crowded and rough. Energies are electronic, with no zero-point energy unless they say so. The slab is Ir96, with its lowest 64 atoms held, in a cell of 1.03 nm² by 27.5 Å, with a dipole correction. Its k-mesh is 2×2 shifted for structures and 3×3 shifted for energies, which are extrapolated from a Gaussian smearing of 0.2 eV. Each energy had a search for lower electronic states. rev-vdW-DF2's also tested for a magnet, and the other methods have spin only where it found one. Free molecules and solids were relaxed in rev-vdW-DF2 too, in cells and meshes of their own, and each method has one cutoff for them and the slab. Atoms count as bonded within 1.22 times the sum of their covalent radii plus 0.1 Å, and hollows of different stacking aren't told apart. Wavenumbers are with the slab held still, so by the reduced mass the stretch of a bond to one of its atoms is too low, by up to about half where that atom is much the lighter.", "search": "The learned potential PET-MAD relaxed 64 starts, which were made by docking it at random sites. It then tried 32 changes to the lowest. Another learned potential relaxed 96 more starts. DFT relaxed 5 of the proposed structures.", "known_errors": ["Against 9 binding energies of H, O and small molecules on Ru, Rh and Ir, derived from measurements, the mean absolute error was 0.33 eV (29% of the mean size) in rev-vdW-DF2, 0.49 (43%) in r²SCAN+rVV10, 0.33 (29%) in optB88-vdW and 0.29 (25%) in RPBE. In rev-vdW-DF2, all of them were too strong. RPBE's error is mostly that of NH₃ and two alkanes, which it binds too weakly or not at all. In rev-vdW-DF2, 7 differences between them of over 0.2 eV (0.61 on average) were 25% off, and 100% had the right sign. So rev-vdW-DF2 missed our pass mark (0.2 eV and 25%, with differences under 50% off and 85% right in sign). Trends between faces are barely tested. No measured case had a halogen, a precursor or a large ligand, or was on Mo or a compound.", "In all 26 whole reactions that were checked against tabulated enthalpies (of metal halides, carbonyls and RuO₄), all four methods put the way from the gaseous precursor to the film too far uphill, by a mean 1.6 to 1.9 eV a molecule (47% to 57% of the mean size). Their spread doesn't show this error, and how it's shared among the steps is unknown.", "A random 75 early fragments were searched again, about three times as hard and from another seed. In rev-vdW-DF2 that found a state over 0.1 eV lower (3% of a mean formation energy) in 6 of them, by at most 0.8 eV. The larger ones among them had had about 50 to 65 starts on PET-MAD, where later ones have 112."], "first_starts_that_became_something_else_on_PET-MAD": {"IrF3* + F*": 4}, "adsorption_energy_eV": {"reaction": "IrF4(g) → IrF4*", "unpaired_electrons_in_the_gas": 3, "rev-vdW-DF2": -2.69, "r²SCAN+rVV10": -2.98, "optB88-vdW": -2.75, "RPBE": -1.31, "range": "1.67 eV, 69% of their mean size (0.29 eV without RPBE)", "signs": "agree"}, "formation_energy_eV": {"reaction": "Ir(solid) + 4 HF(g) → IrF4* + 2 H2(g)", "rev-vdW-DF2": 2.1, "r²SCAN+rVV10": 1.65, "optB88-vdW": 1.69, "RPBE": 3.05, "range": "1.40 eV, 66% of their mean size (0.45 eV without RPBE)", "signs": "agree"}, "desorption": {"about": "Whole, by detailed balance with an ideal gas, assuming that every collision sticks with no barrier, on 15 sites a nm². It may react sooner. The adsorbate's atoms vibrate harmonically on a rigid slab, with imaginary modes and those under 50 cm⁻¹ raised to that, which understates the entropy of what is loosely bound.", "°C": [200, 300, 400], "rev-vdW-DF2_zero_point_change_on_adsorbing_eV": 0.0, "free_energy_of_adsorption_at_10_Pa_eV": {"rev-vdW-DF2": [-1.37, -1.1, -0.84], "r²SCAN+rVV10": [-1.65, -1.39, -1.13], "optB88-vdW": [-1.43, -1.17, -0.9], "RPBE": [0.01, 0.28, 0.54]}, "log10_rate_constant_per_s": {"rev-vdW-DF2": [-10.9, -6.0, -2.7], "r²SCAN+rVV10": [-13.9, -8.6, -4.8], "optB88-vdW": [-11.5, -6.6, -3.2], "RPBE": [3.9, 6.1, 7.7], "range": [17.8, 14.7, 12.5], "range_without_RPBE": [3.0, 2.6, 2.1]}}, "in_rev-vdW-DF2": {"bonded": "Ir to 2 Ir; F to 1 Ir (×2)", "bonds_to_the_slab_Å": {"Ir1–Ir(s)": [2.62, 2.62], "F2–Ir(s)": [2.21], "F4–Ir(s)": [2.21]}, "own_bonds_Å": {"Ir1–F2": 2.01, "Ir1–F3": 1.92, "Ir1–F4": 2.01, "Ir1–F5": 1.92}, "bader_charge_e": -0.91, "bader_charges_e": {"Ir1": 1.34, "F2": -0.57, "F3": -0.56, "F4": -0.57, "F5": -0.56}, "work_function_eV": {"clean": 5.75, "with_it": 6.34}, "d_band_centre_of_the_bonded_atoms_when_clean_eV": -2.13, "largest_move_of_a_slab_atom_Å": 0.07, "wavenumbers_cm-1": "55 60 65 103 136 162 170 194 229 236 296 458 464 556 579", "poses_and_their_eV_above_it_on_the_structures_mesh": [["Ir to 2 Ir; F to 1 Ir (×2)", 0.0], ["Ir to 1 Ir; F to 1 Ir (×2)", 0.07], ["Ir to 1 Ir; F to 1 Ir (×2)", 0.08]], "structure_Å": "Ir1 0.00 0.00 2.26; F2 1.74 -1.00 2.21; F3 -0.93 -1.60 2.77; F4 -1.74 1.00 2.20; F5 0.92 1.61 2.77; Ir(s) 0.69 1.17 0.02; Ir(s) -0.67 -1.18 0.01; Ir(s) 2.10 -1.21 0.04; Ir(s) -2.09 1.21 0.03"}, "run_times": ["a search for a fragment's poses with the learned potential PET-MAD (101 atoms): 214 s on 16 vCPUs (AMD EPYC).", "relaxations with a learned potential, and not DFT (101 atoms): 13 s on one shared H100.", "rev-vdW-DF2 relaxation of a slab, 6 runs (96 to 101 atoms): 58 to 319 s each on 16 vCPUs (AMD EPYC).", "rev-vdW-DF2 single point on a slab, with a search for lower electronic states, 3 runs (96 to 101 atoms): 30 to 594 s each on 16 vCPUs (AMD EPYC).", "r²SCAN+rVV10 single point on a slab, with a search for lower electronic states, 2 runs (96 to 101 atoms): 206 to 262 s each on 16 vCPUs (AMD EPYC).", "optB88-vdW single point on a slab, with a search for lower electronic states, 2 runs (96 to 101 atoms): 52 to 119 s each on 16 vCPUs (AMD EPYC).", "RPBE single point on a slab, with a search for lower electronic states, 2 runs (96 to 101 atoms): 39 to 50 s each on 16 vCPUs (AMD EPYC).", "rev-vdW-DF2 single point on a slab, with a search for lower electronic states (101 atoms): 292 s on 32 vCPUs (AMD EPYC).", "rev-vdW-DF2 force constants of an adsorbate by finite differences in the DFT code (101 atoms): 553 s on 16 vCPUs (AMD EPYC)."]}